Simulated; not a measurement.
{"property": "binding of a point defect to a dislocation", "host": "Si", "host_structure": "diamond-cubic", "dislocation": "Frank partial of interstitial type", "burgers_vector": "1/3⟨111⟩, 3.14 Å long", "line": "⟨110⟩", "fault_plane": "{111}", "form": "5/7 ring, with every atom fourfold (rings as seen along the line)", "defect": "interstitial Hf", "series": ["Interstitials at the Frank partial of interstitial type in Si, by defect", "Interstitial Hf at the dislocations of Si, by dislocation", "Interstitial Hf at the Frank partial of interstitial type in diamond-cubic elements, by host"], "definition": "The defect's energy in the perfect crystal less that at its best place found at the core, each over the same cell without it, so that a positive value means attraction. The defect is defined by the atoms added and removed, and may take any shape. The main value has the Fermi level at the middle of each method's own gap, and on each side the charge that HSE06 makes stable there, among those found. The cores' own bands keep their filling.", "cell": "A periodic cell of 624 atoms, 15.4 Å long along the line, has two straight dislocations of opposite sign, joined by a ribbon of extrinsic stacking fault. Each lies 19 Å from the nearest other, and the cell was strained to cancel its mean stress, except along the line. One dislocation takes the defect.", "method": "Plane-wave PAW DFT in our DFT code, at 0 K, with no vibrations or spin–orbit coupling. Every run has a cutoff of 330 eV (the middle of its fade, and below the program's default for many elements) and Gaussian smearing of 0.01 eV. r²SCAN relaxed the structures, at its own lattice. The values in HSE06 and a dielectric-dependent r²SCAN hybrid (8.5% exact exchange, which is 1/ε∞ in r²SCAN) are single points on those. Each supercell's energy follows our DFT code's search for lower electronic states, magnetic ones included. The reference is a perfect supercell of 576 atoms with the same length along the line. Forces are under 0.02 eV/Å, at the k-point (¼, ¼, ¼). Charged cells have Kumagai and Oba's correction, with r²SCAN's static permittivity (a mean of 11.7), and the two cells are aligned by the potential at the atoms farthest from the cores. A charge counts only where our own test finds its carriers bound to the defect, and not spread through the cell or along a core. A carrier that only a hybrid's own relaxation would trap is missed.", "search": "At the core the learned potential PET-MAD made 96 relaxations, from unlike hollows and other places and from random leaps. At each charge of the main search another learned potential relaxed 76 starts. In 144 more in all, the interstitial had changed places with a near atom. DFT relaxed 15 structures: the lowest of those, and at other charges its own lowest. The perfect crystal was searched likewise, with 6 in DFT.", "known_errors": "This kind of calculation missed its small check against measurements. In Si, r²SCAN binds neutral O 44% and neutral B 90% more strongly than measured, and neutral Au 53% more weakly, though measurements average over sites. A weaker check of sites, mostly against images of nitride alloys, passed with 9 of 10: in eight cases in GaN, AlN and diamond (four from one experiment) r²SCAN puts the solute on the observed side of the core, as its size alone would, and in GaN it picks the dislocation that gathers more Al, but not the one that gathers more Mg. Binding energies in other hosts, and the charge levels, are unchecked. In 15 repeats, a cell with 1.8 times the atoms changed r²SCAN's binding by 0.025 eV (3%) on average, and by up to 0.08 eV (20%) for a charged dopant in GaAs. In 5, a longer line changed it by 0.016 eV (1%) on average. In 29 random cases, two searches from different seeds, one twice as wide and neither with exchanges of atoms, gave main values within 0.05 eV in 25. For a vacancy and an interstitial in SiC they differed by 0.6 and 0.7 eV (19 and 66%). In 6 cases the energy at some charge differed by over 0.1 eV, so the other charges and the levels are less sure. On 67 bindings in 14 semiconductors, r²SCAN in VASP differed by 0.024 eV (2%) on average, and at most by 0.18 eV (43%), for Cu in InP. That leaves out five in which VASP ended in another spin state, and those in which it gave no value. In 58 tests of r²SCAN, PBEsol and RPBE on small cells, these settings gave forces within 0.5% of those at 600 eV with the default cores.", "charge": {"at_the_core": 0, "in_the_perfect_crystal": 1}, "binding_energy_eV": {"r²SCAN": 1.81, "HSE06": 1.85, "dielectric-dependent r²SCAN hybrid": 1.84}, "agreement": "All find attraction. They span 0.04 eV, or 2% of their mean size.", "by_charge": {"+3": {"r²SCAN at the core": "not calculated", "r²SCAN in the perfect crystal": "10 Si at 2.51–2.85 Å, 1.0 μB, and metastable, as freeing carriers to a band gains 0.13 eV"}, "+2": {"r²SCAN at the core": "8 Si at 2.55–3.06 Å, 0.0 μB, but not stable while the clean core is neutral, so the core itself may hold these carriers", "r²SCAN in the perfect crystal": "10 Si at 2.47–2.87 Å, 0.0 μB"}, "+1": {"r²SCAN at the core": "8 Si at 2.56–2.96 Å, 1.0 μB", "r²SCAN in the perfect crystal": "10 Si at 2.51–2.80 Å, 3.0 μB", "binding_eV": {"r²SCAN": 1.62, "HSE06": 1.66}}, "0": {"r²SCAN at the core": "8 Si at 2.56–2.87 Å, 0.0 μB", "r²SCAN in the perfect crystal": "10 Si at 2.48–2.87 Å, 0.0 μB", "binding_eV": {"r²SCAN": 2.05, "HSE06": 2.23}}, "−1": {"r²SCAN at the core": "leaves electrons in a band", "r²SCAN in the perfect crystal": "10 Si at 2.48–2.82 Å, 1.0 μB"}, "−2": {"r²SCAN at the core": "leaves electrons in a band", "r²SCAN in the perfect crystal": "10 Si at 2.49–2.80 Å, 0.0 μB, and metastable, as freeing carriers to a band gains 0.16 eV"}}, "charge_levels": {"about": "Transitions between the charges that count, in eV above the perfect crystal's valence edge, so with no shallow, hydrogen-like ones. HSE06 has only the charges that r²SCAN makes stable, or nearly so, in or near its gap, at the core or in the crystal. The core's are given only within the window in which the clean core stays neutral, as judged by the clean array's bands and by opening a bond to trap two carriers.", "r²SCAN": {"crystal's_gap": 0.77, "in_the_perfect_crystal": {"+1/0": 0.63, "0/−1": 0.72}, "window": [0.16, 0.42], "at_the_core": {"+1/0": 0.2}, "binding_eV_with_the_Fermi_level_at_the_window's_ends": [1.62, 1.84]}, "HSE06": {"crystal's_gap": 1.15, "in_the_perfect_crystal": {"+3/+2": 0.07, "+2/+1": 0.25, "+1/0": 0.95, "0/−1": 1.1}, "window": [0.19, 0.8], "at_the_core": {"+1/0": 0.38}, "binding_eV_with_the_Fermi_level_at_the_window's_ends": [1.6, 2.08]}}, "by_place": {"about": "r²SCAN's binding at each unlike place that it relaxed, with the charge +1 there and in the perfect crystal.", "columns": ["x from the core's middle (Å)", "y", "the clean site's volume (% over the crystal's)", "nearest atoms", "binding (eV)"], "rows": [[-1.4, -1.1, 1.2, "8 Si at 2.56–2.96 Å, with 1 μB, for 3 in the crystal", 1.62], [-1.9, 1.0, 5.1, "8 Si at 2.54–3.07 Å, with 1 μB, for 3 in the crystal", 1.59], [-3.8, 0.8, 5.5, "10 Si at 2.52–3.14 Å, with 1 μB, for 3 in the crystal", 1.29], [0.3, -2.5, 1.1, "10 Si at 2.60–3.05 Å, with 1 μB, for 3 in the crystal", 0.96]]}, "structures_in_r²SCAN": {"about": "Of the main states. Atoms are given in Å from the guest, with z along the line, and at the core y normal to {111}. The crystal's nearest neighbours are 2.36 Å apart. An interstitial's clean site is the six nearest atoms of the clean cell. A Löwdin charge depends on its basis, and suits only a comparison of the two places.", "clean_core": {"period_ang": 3.85, "in_7.70_ang_of_line": {"rings_of_3_4_5_or_7_atoms": {"5": 4, "7": 6}, "atoms_without_their_four_usual_neighbours": {}}, "shortest_and_longest_bonds_ang": {"Si–Si": [2.26, 2.54]}, "least_and_greatest_bond_angle_deg": [86, 133]}, "at_the_core": {"ang_from_the_core's_middle": 1.9, "side": "away from the extra half-plane (stretched)", "clean_site's_Voronoi_volume_percent_over_the_crystal's": 1.2, "electron's_potential_energy_at_the_clean_site_over_the_far_atoms'_eV": -0.12, "nearest_atoms": "8 Si at 2.56–2.87 Å", "host_atoms_that_moved_over_0.3_bonds": 3, "Lowdin_charge_e": 0.45, "moment_added_to_the_cell_muB": 0.0, "atoms": ["Hf 0.00 0.00 0.00", "Si -1.85 1.52 -0.91", "Si -0.44 -0.05 2.55", "Si -0.16 -2.64 0.34", "Si 1.64 0.65 -2.09", "Si 1.73 0.74 2.06", "Si -0.47 -0.29 -2.77", "Si 2.07 1.96 0.01", "Si -1.82 1.58 1.57", "Si 3.32 -1.00 -1.79", "Si -2.50 -3.11 0.38", "Si -3.81 0.27 -1.43", "Si 3.37 -0.96 2.08", "Si 0.76 -3.71 -1.55"]}, "in_the_perfect_crystal": {"nearest_atoms": "10 Si at 2.51–2.80 Å", "host_atoms_that_moved_over_0.3_bonds": 0, "Lowdin_charge_e": 0.06, "moment_added_to_the_cell_muB": 3.0, "guest's_Hirshfeld_moment_muB": 0.8, "charge_correction_eV": 0.07, "atoms": ["Hf 0.00 0.00 0.00", "Si 1.19 -0.84 -2.05", "Si 1.19 -0.84 2.05", "Si -2.37 -0.84 0.00", "Si 0.00 2.51 0.00", "Si -2.29 1.62 0.00", "Si 1.15 1.62 -1.98", "Si 1.15 1.62 1.98", "Si -1.14 -1.62 -1.98", "Si -1.14 -1.62 1.98", "Si 2.29 -1.62 0.00"]}}, "run_times": ["r²SCAN relaxation of the host alone in the dipole's cell, with a search for lower electronic states, in our DFT code (624 atoms): 403 s on 32 vCPUs (AMD EPYC).", "a search of a defect's sites and shapes, with the learned potential PET-MAD, 2 runs (576 to 624 atoms): 298 to 441 s each on 16 vCPUs (AMD EPYC).", "r²SCAN relaxation of the defect in the dipole's cell, with a search for lower electronic states, in our DFT code, 15 runs (625 atoms): 51 to 64 s each on one H100.", "relaxations with a learned potential, and not DFT, 20 runs (577 to 625 atoms): 6 to 19 s each on one shared H100.", "r²SCAN relaxation of the host after the guest has left, in the dipole's cell, with a search for lower electronic states, in our DFT code, 4 runs (624 atoms): 30 to 39 s each on one H100.", "HSE06 single point of the defect in the dipole's cell, with a search for lower electronic states, in our DFT code, 3 runs (625 atoms): 63 to 69 s each on one H100.", "HSE06 single point of the host alone in the dipole's cell, with a search for lower electronic states, in our DFT code (624 atoms): 51 s on one H200.", "r²SCAN relaxation of carriers that the clean core traps, in the dipole's cell, with a search for lower electronic states, in our DFT code, 2 runs (624 atoms): 420 to 443 s each on 32 vCPUs (AMD EPYC).", "dielectric-dependent r²SCAN hybrid single point of the defect in the dipole's cell, with a search for lower electronic states, in our DFT code (625 atoms): 88 s on one H100.", "dielectric-dependent r²SCAN hybrid single point of the host alone in the dipole's cell, with a search for lower electronic states, in our DFT code (624 atoms): 70 s on one H100.", "r²SCAN relaxation of the host alone in the perfect supercell, with a search for lower electronic states, in our DFT code (576 atoms): 321 s on 32 vCPUs (AMD EPYC).", "r²SCAN relaxation of the defect in the perfect supercell, with a search for lower electronic states, in our DFT code, 6 runs (577 atoms): 48 to 166 s each on one H100.", "HSE06 single point of the defect in the perfect supercell, with a search for lower electronic states, in our DFT code, 6 runs (577 atoms): 71 to 604 s each on one H100.", "HSE06 single point of the host alone in the perfect supercell, with a search for lower electronic states, in our DFT code (576 atoms): 47 s on one H100.", "dielectric-dependent r²SCAN hybrid single point of the defect in the perfect supercell, with a search for lower electronic states, in our DFT code (577 atoms): 70 s on one H100.", "dielectric-dependent r²SCAN hybrid single point of the host alone in the perfect supercell, with a search for lower electronic states, in our DFT code (576 atoms): 56 s on one H200."]}